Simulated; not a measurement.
{"step": "CH2OH* → CH2* + OH*", "face": "δ-Ni₂Si(100)", "about": "Part of a network of reactions for the thermal atomic layer deposition of Ni2Si on itself. The slab was cut from the crystal at rev-vdW-DF2's lattice (a = 5.016, b = 3.715, c = 7.040 Å), and is 6.9 Å thick, with its lowest 44% of atoms held and Ni outermost. In rev-vdW-DF2 it had the lowest surface energy, by only 1 to 3%, of 57 endings of 9 low-index faces that aren't polar, each in its smallest cell, at chemical potentials midway between those of the film's equilibria with its two neighbouring solids. In rev-vdW-DF2's tests of this slab with Cl, CO and an adatom, a finer k-mesh than the energies' moved an energy of adsorption by up to 0.007 eV (0.5%), a wider cell (where the site was the same) by 0.009 eV (0.7%), and more held layers by 0.07 eV (5.0%), where the percentages are of those energies' mean size. The film is taken to be this form of the crystal, though it may grow in another, or be amorphous.", "method": "Plane-wave PAW DFT in our DFT code. rev-vdW-DF2 made the structures and vibrations, from starts that learned potentials proposed, and r²SCAN+rVV10, optB88-vdW and RPBE are single points on those structures. optB88-vdW is close kin to rev-vdW-DF2, so their agreement shows little, and RPBE has no dispersion, so it binds large fragments too weakly. A star marks what is adsorbed. Each fragment is alone in its cell on a clean face, where a film that grows is crowded and rough. Energies are electronic, with no zero-point energy unless they say so. The slab is Ni48Si24, with its lowest 32 atoms held, in a cell of 1.05 nm² by 22.5 Å, with a dipole correction. Its k-mesh is 2×2 shifted for structures and 3×3 for energies, which are extrapolated from a Gaussian smearing of 0.2 eV. Each energy had a search for lower electronic states. rev-vdW-DF2's also tested for a magnet, and the other methods have spin only where it found one. Wavenumbers are with the slab held still, so by the reduced mass the stretch of a bond to one of its atoms is too low, by up to about half where that atom is much the lighter. Reactants and products are each at their lowest found, and apart, from runs that aren't among those timed here. Atoms count as bonded within 1.22 times the sum of their covalent radii plus 0.1 Å, and hollows of different stacking aren't told apart.", "search": "The learned potential PET-MAD began 18 scans and 40 guesses with the bonds half made, and refined the lowest, which it also tried at 24 other places. Another learned potential climbed from 32 copies of the lowest tops. DFT tried 3 of the lowest paths, and a lower one may exist. Moves between sites and conformers are taken to be faster than the step. One calculator jumped between all these structures, which is the likely cause of any warning on its trajectory's energy.", "known_errors": ["Against 15 barriers of small molecules on Ru, Rh, Ir and NiAl, derived from measurements (three are those of functionals that match molecular beams, one of them RPBE), the mean absolute error was 0.41 eV (46% of the mean size) in rev-vdW-DF2, 0.50 (55%) in r²SCAN+rVV10, 0.35 (39%) in optB88-vdW and 0.16 (18%) in RPBE. On average rev-vdW-DF2 put the 7 from the gas 0.56 eV (77%) too low, the 5 splittings on the surface 0.29 eV (31%) too low and the 3 recombinations 0.28 eV (22%) too high. In rev-vdW-DF2, 29 differences between them of over 0.2 eV (0.87 on average) were 58% off, and 86% had the right sign. So rev-vdW-DF2 missed our pass mark (0.2 eV and 25%, with differences under 50% off and 85% right in sign). RPBE met it. Trends between faces are barely tested. No measured case had a halogen, a precursor or a large ligand, or was on Mo or a silicide.", "A random 162 steps were searched again on PET-MAD alone, about three times as hard and from another seed. In rev-vdW-DF2 its top was over 0.1 eV lower (about 14% of a typical barrier) in 24, and that much higher in 11. Only 10 of the lower ones were converged saddles that lead to the products, and those were at most 0.5 eV lower.", "As a test of the program alone, VASP made r²SCAN+rVV10 single points on the same structures for 1099 steps of smaller fragments without spin. Its barriers differed from our DFT code's by a mean 0.004 eV (0.6% of their mean size), and by at most 0.03."], "outcome": "The top is a saddle that was converged on DFT's forces, with a negative curvature along its mode. DFT relaxations from its two sides gave the structures before and after it. Those could stop at 0.05 eV/Å, so either may be a shelf and no true minimum.", "top_above_the_reactants_eV": {"rev-vdW-DF2": 0.56, "r²SCAN+rVV10": 0.57, "optB88-vdW": 0.52, "RPBE": 0.6, "range": "0.08 eV, 14% of their mean size (0.05 eV without RPBE)"}, "reaction_energy_eV": {"rev-vdW-DF2": -0.71, "r²SCAN+rVV10": -0.82, "optB88-vdW": -0.73, "RPBE": -0.67, "range": "0.15 eV, 20% of their mean size (0.11 eV without RPBE)", "signs": "agree"}, "rates": {"about": "By transition-state theory, at kT/h over the highest in free energy of the top and the two sides, with no tunnelling, diffusion or count of equivalent paths. Where two fragments meet, a constant is per site, and is to be multiplied by both coverages. The adsorbate's atoms vibrate harmonically on a rigid slab, with imaginary modes and those under 50 cm⁻¹ raised to that, which understates the entropy of what is loosely bound.", "°C": [200, 300, 400], "forward": {"rev-vdW-DF2_zero_point_change_to_the_top_eV": -0.1, "rev-vdW-DF2_prefactor_over_the_top_at_300_°C_per_s": "1.4e+13", "log10_rate_constant_per_s": {"rev-vdW-DF2": [8.2, 9.1, 9.8], "r²SCAN+rVV10": [8.1, 9.0, 9.7], "optB88-vdW": [8.7, 9.5, 10.1], "RPBE": [7.8, 8.8, 9.5], "range": [0.9, 0.7, 0.6], "range_without_RPBE": [0.6, 0.5, 0.4]}}, "backward": {"rev-vdW-DF2_zero_point_change_to_the_top_eV": -0.02, "rev-vdW-DF2_prefactor_over_the_top_at_300_°C_per_s": "1.8e+13", "log10_rate_constant_per_s": {"rev-vdW-DF2": [-0.1, 2.3, 4.0], "r²SCAN+rVV10": [-1.4, 1.2, 3.0], "optB88-vdW": [0.1, 2.5, 4.1], "RPBE": [-0.1, 2.3, 4.0], "range": [1.5, 1.3, 1.1], "range_without_RPBE": [1.5, 1.3, 1.1]}}}, "in_rev-vdW-DF2": {"apart": {"CH2OH*": "C to 1 Ni; O to 1 Ni", "CH2*": "C to 1 Ni and 1 Si", "OH*": "O to 1 Ni and 1 Si"}, "along_the_path": {"before": {"eV_against_the_top_on_the_structures_mesh": -0.29, "parting_C1–O4_Å": 1.53, "bonded": "C to 1 Ni; O to 1 Si"}, "top": {"eV_against_the_top_on_the_structures_mesh": 0.0, "parting_C1–O4_Å": 2.08, "bonded": "C to 1 Ni; O to 1 Si"}, "after": {"eV_against_the_top_on_the_structures_mesh": -0.88, "parting_C1–O4_Å": 4.8, "bonded": "C to 2 Ni; O to 1 Ni and 1 Si"}}, "at_the_top": {"bonds_to_the_slab_Å": {"C1–Ni(s)": [1.81], "O4–Si(s)": [1.76]}, "own_bonds_Å": {"C1–H2": 1.1, "C1–H3": 1.1, "O4–H5": 0.98}, "bader_charge_e": -0.7, "bader_charges_e": {"C1": -0.13, "H2": 0.04, "H3": 0.06, "O4": -1.24, "H5": 0.56}, "work_function_eV": {"clean": 4.95, "with_it": 4.57}, "d_band_centre_of_the_bonded_atoms_when_clean_eV": -1.33, "largest_move_of_a_slab_atom_Å": 0.13, "wavenumbers_cm-1": "253i 99 118 163 413 512 561 610 704 825 967 1321 2980 3075 3579", "structure_Å": "C1 0.00 0.00 1.71; H2 0.60 -0.73 2.28; H3 -0.76 0.49 2.33; O4 -1.40 -1.44 1.18; H5 -1.13 -2.34 1.45; Ni(s) 0.48 0.58 0.06; Si(s) -1.09 -1.09 -0.52"}}, "run_times": ["a search for a fragment's poses with the learned potential PET-MAD (77 atoms): 189 s on 16 vCPUs (AMD EPYC).", "a search for a step's saddles with the learned potential PET-MAD (77 atoms): 2,237 s on 16 vCPUs (AMD EPYC).", "rev-vdW-DF2 search for a saddle and its ends in our DFT code, with the learned potential PET-MAD choosing the steps (77 atoms): 632 s on 16 vCPUs (AMD EPYC).", "rev-vdW-DF2 relaxation of a slab in our DFT code (72 atoms): 23 s on 16 vCPUs (AMD EPYC).", "rev-vdW-DF2 single point on a slab in our DFT code, with a search for lower electronic states, 3 runs (72 to 77 atoms): 21 to 243 s each on 16 vCPUs (AMD EPYC).", "r²SCAN+rVV10 single point on a slab in our DFT code, with a search for lower electronic states, 2 runs (72 to 77 atoms): 89 to 489 s each on 16 vCPUs (AMD EPYC, Intel Xeon).", "optB88-vdW single point on a slab in our DFT code, with a search for lower electronic states, 2 runs (72 to 77 atoms): 32 to 69 s each on 16 vCPUs (AMD EPYC).", "RPBE single point on a slab in our DFT code, with a search for lower electronic states, 2 runs (72 to 77 atoms): 26 to 56 s each on 16 vCPUs (AMD EPYC).", "searches for saddles and their ends with a learned potential, and not DFT (77 atoms): 6 s on one shared H100.", "rev-vdW-DF2 force constants of an adsorbate by finite differences in our DFT code (77 atoms): 428 s on 16 vCPUs (AMD EPYC)."]}